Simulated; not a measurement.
{"formula": "CdNi2F6", "space_group": "P4_2/mnm", "property": "Bader charges", "method": {"name": "r²SCAN+U (U = 2.4 eV on Ni), with Bader's analysis of the density", "program": "our DFT code", "known_error": "In our tests on over 100 crystals, our DFT code's and VASP's mean charges of an element differed by 0.01 e in the median, and by about 0.3 e at most, in perchlorates, where our DFT code's match a calculation with all the electrons."}, "notes": ["A Bader charge is not an oxidation state: in a salt it's usually smaller, and in an alloy it also counts how the atoms share the space.", "Our own script averages the atoms' charges, and gives any maximum of the density on a bond between two like atoms of a non-metal or metalloid to those atoms.", "The remaining notes are on the crystal's structure and ground state.", "In our tests on five chlorides and bromides, the gap in r²SCAN with a U was up to 1.5 eV too narrow. We have tested no fluoride, whose gap may be several eV too narrow.", "r²SCAN+U can choose the wrong magnetic order, or give one to a crystal that really has none."], "structure": {"cell": {"a": 4.822, "c": 9.609}, "sites": [["Cd", "2a", 0, 0, 0], ["Ni", "4e", 0, 0, 0.3323], ["F", "4f", 0.3203, 0.3203, 0], ["F", "8j", 0.2947, 0.2947, 0.3195]], "relaxed_in": "r²SCAN+U (U = 2.4 eV on Ni)", "starting_structure": "a calculated one from the Alexandria database"}, "values": {"mean_charges_e": {"Cd": 1.52, "Ni": 1.51, "F": -0.76}, "mean_basin_volumes_Å3": {"Cd": 14.0, "Ni": 9.0, "F": 13.3}}, "ground_state": {"method": "r²SCAN+U", "program": "our DFT code", "energy_above_hull_meV_per_atom": 31, "magnetic_order": "antiferromagnetic"}, "run_times": {"this_property": ["Our DFT code, r²SCAN+U single point with Bader charges (18 atoms, 192 k-points, spin-polarised): 54 s on 16 vCPUs (Intel Xeon)."]}}